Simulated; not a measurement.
{"formula": "EuRhO3", "space_group": "Pnma", "property": "band gap", "method": {"name": "HSE06, without phonons or spin–orbit coupling", "program": "dft", "known_error": "We have no test on trivalent europium, whose empty 4f level may set the gap, and in our tests on three chalcogenides of divalent europium, whose gaps start from 4f levels, HSE06 was 1 to 1.5 eV narrower than the measured gap."}, "notes": ["The least direct gap is taken within one spin.", "HSE06's band edges were sought on its k-mesh, at points where the ground state's bands lie at or near their edges, and where its own levels pointed to a narrower gap. So a place that symmetry doesn't fix is usually taken from those bands, and is only rough.", "HSE06 with spin–orbit coupling isn't set up here for magnets.", "Spin–orbit coupling, which is left out, splits a partly filled f shell, and may change this gap markedly.", "Coordinates of k are in the reciprocal axes of the conventional cell.", "The remaining notes are on the crystal's structure and ground state.", "r²SCAN puts Eu's filled 4f levels too high, which narrows the gap of a compound of divalent Eu or closes it, and its volume can be 5% too small. It also binds trivalent Eu too weakly, by about 0.6 eV for each Eu atom beyond its usual error, in our test against measurement.", "r²SCAN can choose the wrong magnetic order, or give one to a crystal that really has none."], "caution": "Some of these results are doubtful; see the notes after them.", "values": {"band_gap_eV": 1.82, "gap_type": "indirect", "valence_top_at": "Γ", "conduction_bottom_at": "near k = (0.49, 0.36, 0.5)", "least_direct_gap_eV": 1.86, "least_direct_gap_at": "Γ", "band_gap_with_spin_orbit_eV": null}, "structure": {"cell": {"a": 5.745, "b": 7.695, "c": 5.363}, "sites": [["Eu", "4c", 0.0771, 0.25, 0.4754], ["Rh", "4a", 0, 0, 0], ["O", "4c", 0.4645, 0.25, 0.6126], ["O", "8d", 0.1954, 0.5546, 0.6869]], "relaxed_in": "r²SCAN", "starting_structure": "a measured one from the Crystallography Open Database"}, "ground_state": {"method": "r²SCAN", "program": "dft", "energy_above_hull_meV_per_atom": 0, "band_gap_eV": 0.08, "magnetic_order": "ferromagnetic", "kind_of_order_is_decided_in_this_method": false}, "notes_on_the_results": {"notes": ["Both edges belong to the majority spin.", "HSE06 can hold up moments and open a false gap in a compound of a 4d or 5d metal that is really a metal, as many ruthenates and molybdates are.", "The remaining notes are on the crystal's structure and ground state.", "Learned potentials relaxed some other structures of this formula and put them higher, and DFT didn't calculate them, so one may still be lower.", "Its Eu has a moment of about 6 μB, which marks it as trivalent, or nearly so. The real trivalent ion has no moment in its ground state, since its orbital moment, which is left out here, cancels its spin. r²SCAN also puts its one empty majority-spin 4f level at or just above the Fermi level, which closes any real gap or makes it far too narrow.", "The magnetic order is undecided, since an order that lay near or below parallel spins in rougher runs has no final run on this structure.", "A distortion to a lower symmetry shifts atoms by up to 0.04 Å, which is averaged out in the structure that is given."]}, "run_times": {"this_property": ["HSE06 single point with band energies (20 atoms, 36 k-points, bands at 10 k-points, spin-polarised): 92 s on 16 vCPUs (AMD EPYC)."]}}